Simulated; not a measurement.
{"formula": "CdIn2Te4", "space_group": "I-4", "property": "relaxed structure and formation energy", "method": {"name": "r²SCAN+rVV10", "program": "dft", "known_error": "On compounds with a large volume per atom in our tests, it missed measured formation enthalpies by 0.06 eV per atom and volumes by 1.7% on average. Its competing phases and elements may have used any of our builds. Put on one zero, their energies agreed within 0.13 meV per atom in nine of ten, but about one magnetic run in fifty ended in another state."}, "notes": ["A learned potential took the relaxation's first steps, and DFT finished it. No distortion of lower symmetry was looked for, except any that an order of spins or orbitals brings, so the crystal may be unstable against one.", "The values with spin–orbit coupling rest on a further run, with no atom moved. All the others leave it out.", "The hull is built from a list of measured and predicted phases of these elements, in the same method. Most of those were relaxed by a learned potential and then loosely by DFT, which in a few left the potential's cell as it was.", "A label such as In1 counts that element's sites, in the structure's order.", "The formation energy is relative to hcp Cd, fcc In and trigonal Te.", "The gap in r²SCAN+rVV10 is typically 20 to 30% too narrow, by our tests.", "With spin–orbit coupling a gap in r²SCAN+rVV10 is usually too narrow, so it needn't be nearer the real one than the gap without."], "caution": "Some of these results are doubtful; see the notes after them.", "structure": {"cell": {"a": 6.292, "c": 12.475}, "sites": [["Cd", "2a", 0, 0, 0], ["In", "2b", 0, 0, 0.5], ["In", "2c", 0, 0.5, 0.25], ["Te", "8g", 0.2236, 0.2721, 0.6376]], "relaxed_in": "r²SCAN+rVV10", "before_relaxation": {"source": "a measured one from the Crystallography Open Database", "space_group": "I-4", "cell": {"a": 6.205, "c": 12.401}, "sites": [["Cd", "2a", 0, 0, 0], ["In", "2b", 0, 0, 0.5], ["In", "2c", 0, 0.5, 0.25], ["Te", "8g", 0.24, 0.26, 0.63]]}}, "values": {"formation_energy_eV_per_atom": -0.474, "energy_above_hull_meV_per_atom": 0, "cohesive_energy_eV_per_atom": 2.85, "band_gap_eV": 1.34, "gap_is_direct": true, "least_direct_gap_eV": 1.34, "density_g_per_cm3": 5.73, "volume_Å3_per_atom": 35.27, "magnetic_order": "none", "formation_energy_with_spin_orbit_eV_per_atom": -0.468, "band_gap_with_spin_orbit_eV": 1.07, "least_direct_gap_with_spin_orbit_eV": 1.07, "dimensions_of_bonding": 3, "is_polar": false, "nearest_neighbours_Å": {"In–Te": 2.8, "Cd–Te": 2.83}, "neighbours": {"Cd": "4 Te at 2.83 Å [CdTe₄ tetrahedron, angles 105 to 112°]", "In1": "4 Te at 2.80 Å [InTe₄ tetrahedron, angles 104 to 112°]", "In2": "4 Te at 2.81 Å [InTe₄ tetrahedron, angles 104 to 120°]", "Te": "2 In at 2.80 and 2.81 Å and 1 Cd at 2.83 Å"}, "lowest_mixture_of_other_formulas": [{"formula": "CdIn6Te10", "space_group": "C2", "share_of_atoms": 0.607, "formation_energy_eV_per_atom": -0.439, "structure_is_by_analogy": true}, {"formula": "Cd3In2Te6", "space_group": "C2", "share_of_atoms": 0.393, "formation_energy_eV_per_atom": -0.481, "structure_is_from": "Alexandria"}], "energy_above_that_mixture_meV_per_atom": -18}, "measured": ["Measured at an unlisted temperature: a = 6.205 Å and c = 12.401 Å (Hahn et al., Zeitschrift für anorganische und allgemeine Chemie 279, 241, 1955; COD 1537379). The relaxed volume is 3.4% larger. In the measured cell, the relaxed fractional coordinates put every atom within 0.16 Å of its measured place.", "The measured band gap is 1.27 eV, at an unstated temperature, by optical absorption, on a Bridgman-grown crystal, taken here to be of the form with space group I-4 (Grushka et al., Semiconductors, 2018).", "A measured gap includes the effects of vibrations and of spin–orbit coupling, which usually narrow it, and an optical one is lower again by the exciton's binding. Where the gap is indirect, a value that isn't said to be direct or indirect may be the lowest direct gap.", "Measured: band gap 1.26 eV.", "Measured: band gap 1.15 eV (indirect).", "Measured: band gap 1.15 eV (293 K, indirect, unpolarized, optical absorption).", "Measured: density 5.9 g/cm³ (defect chalcopyrite).", "Measured: density 5.88 g/cm³ (tetragonal).", "Measured: smallest direct gap 1.25 eV (293 K, unpolarized, optical absorption).", "Measured: smallest direct gap 1.25 eV.", "Measured: volume 34.10 Å³/atom (diffraction)."], "notes_on_the_results": {"notes": ["Through its 4 Te, Cd shares corners with 8 In. Through its 4 Te, each In shares corners with 4 Cd and 4 In (In–Te–In 104°).", "Another structure of this formula, one built by analogy with a form of CdIn₂Se₄, in space group I-42m, lies 3 meV per atom above the crystal, which counts as a tie, and has nearly the same volume.", "The relaxed crystal is itself among the listed phases, one from the Materials Project, and the Materials Project or the COD lists a sample in its space group.", "No moments survive from a start with parallel spins.", "The band gap is direct, at Γ."]}, "run_times": {"relaxation_and_ground_state": ["r²SCAN+rVV10 single point, 2 runs (7 atoms): 9 s (32 k-points) and 15 s (36 k-points, spin-polarised) on 4 vCPUs (Intel Xeon).", "r²SCAN+rVV10 relaxation (7 atoms, 36 k-points, 5 steps): 21 s on 4 vCPUs (Intel Xeon Platinum 8488C).", "r²SCAN+rVV10 relaxation (7 atoms, 144 k-points, 5 steps): 9 s on 16 vCPUs (AMD EPYC).", "r²SCAN+rVV10 single point with band energies, 2 runs (7 atoms, 36 k-points): 12 s (bands at 49 k-points) and 17 s (bands at 3 k-points) on 4 vCPUs (Intel Xeon).", "r²SCAN+rVV10+SOC single point with band energies (7 atoms, 32 k-points, bands at 8 k-points): 27 s on 4 vCPUs (Intel Xeon 6975P-C).", "r²SCAN+rVV10+SOC single point with band energies (7 atoms, 32 k-points, with a search for the band edges over many further k-points): 20 s on 16 vCPUs (Intel Xeon).", "Together these used 14 vCPU-minutes."]}}